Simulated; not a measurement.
{"formula": "Fe3O4", "space_group": "Fd-3m", "property": "relaxed structure and ground state", "method": {"name": "revPBE", "program": "dft", "in_general": "The crystal is relaxed with density functional theory in a plane-wave PAW code, using revPBE, a GGA functional, with spin. DFT starts from a learned potential's guess (PET-MAD or PET-OMat) where that lies near the starting structure, and from the starting structure too where the guess goes far. A few collinear magnetic orders are tried wherever a moment survives, and the relaxation keeps the starting symmetry unless such an order lowers it. All this is at 0 K, for perfectly ordered crystals, without zero-point energy, spin–orbit coupling, a Hubbard U or long-range dispersion forces.", "caveats": ["The ground state's runs didn't search the filling of the open d or f shell, so a state of lower energy, perhaps with a gap, may have been missed."]}, "values": {"volume_Å3_per_atom": 10.8, "density_g_per_cm3": 5.09, "formation_energy_eV_per_atom": -1.154, "band_gap_eV": 0.0, "magnetic_order": "ferrimagnetic", "net_spin_moment_μB_per_formula_unit": 4.0, "largest_atomic_spin_moment_μB": 3.45}, "structure": {"origin_choice": 2, "cell": {"a": 8.457}, "sites": [["Fe", "8a", 0.125, 0.125, 0.125], ["Fe", "16d", 0.5, 0.5, 0.5], ["O", "32e", 0.2545, 0.2545, 0.2545]], "relaxed_in": "revPBE", "starting_structure": "a measured one from the Crystallography Open Database", "before_relaxation": {"space_group": "Fd-3m", "origin_choice": 2, "cell": {"a": 8.395}, "sites": [["Fe", "8a", 0.125, 0.125, 0.125], ["Fe", "16d", 0.5, 0.5, 0.5], ["O", "32e", 0.2546, 0.2546, 0.2546]]}}, "measured": ["Measured at 293 K: a = 8.395 Å (Gatta et al., Physics and Chemistry of Minerals, 2007; COD 9010939). The relaxed volume is 2.2% larger. In the measured cell, the relaxed fractional coordinates put every atom within 0.01 Å of its measured place."], "notes_on_the_results": {"notes": ["Relaxed Fe₃O₄: space group Fd-3m, 14 atoms in the primitive cell, 10.80 Å³ per atom, 5.09 g/cm³", "Neighbours: Fe1 has 4 O at 1.90 Å [FeO₄ tetrahedron]. Fe2 has 6 O at 2.08 Å [FeO₆ octahedron]. O has 4 Fe (1 at 1.90 and 3 at 2.08 Å). The shortest Fe–Fe distance is 2.99 Å.", "Formation energy: −1.154 eV per atom, from ferromagnetic bcc Fe (space group Im-3m) and O₂ molecules.", "Magnetism: ferrimagnetic, with a net moment of 4.00 μB per formula unit (μ₀M = 0.617 T). Spins are parallel out to 2.99 Å, and opposed in all of the Fe1–Fe2 pairs at 3.51 Å and in none of the Fe1–Fe1 pairs at 3.66 Å. The moments within atomic spheres, whose radii are about 0.4 of each atom's shortest bond and so grow with it, are Fe1 −3.28, Fe2 3.45, O 0.07 μB.", "This is the lowest state found from 11 collinear starts. On the structure relaxed from parallel spins, rougher runs with fewer k-points give the states these energies in meV per Fe, by the share of pairs that are opposed: this order (none of Fe2–Fe2 at 3.04 Å and all of Fe1–Fe2 at 3.56 Å), −336; half of Fe2–Fe2 at 3.04 Å and 3/4 of Fe1–Fe2 at 3.56 Å, −241; none of Fe2–Fe2 at 3.04 Å and half of Fe1–Fe2 at 3.56 Å, −186; parallel, 0. With each relaxed and with the full k-points, this state lies 374 meV per Fe below parallel spins. The list leaves out further states, from −177 up.", "Band gap (revPBE): none, so it is a metal. The density of states at the Fermi level, averaged over about 0.1 eV, is 0.49 per eV per atom. Its spin polarisation is 100%, in favour of the minority spin. It is a half-metal: the majority spin has a gap of 0.78 eV, with the Fermi level 0.44 eV above the gap's lower edge."]}, "run_times": {"this_calculation": ["revPBE single point, 14 runs: from 4 s (14 atoms, 5×5×5 k-mesh, light settings) to 80 s (28 atoms, 64 k-points, spin-polarised, light settings) on 4 vCPUs, summing to 4.8 min.", "revPBE single point (28 atoms, 64 k-points, spin-polarised, light settings): 69 s on 16 vCPUs (Intel Xeon).", "revPBE relaxation (14 atoms, 7×7×7 k-mesh, spin-polarised, 5 steps): 35 s on 16 vCPUs (Intel Xeon).", "revPBE relaxation (14 atoms, 6×6×6 k-mesh, spin-polarised, 5 steps): 1.7 min on 4 vCPUs (Intel Xeon).", "revPBE single point with band energies (14 atoms, 9×9×9 k-mesh, bands at 68 k-points, spin-polarised): 16 s on 16 vCPUs (Intel Xeon).", "revPBE single point with band energies (14 atoms, 9×9×9 k-mesh, bands at 2 k-points, spin-polarised): 15 s on 4 vCPUs (AMD EPYC).", "Together these used 59 vCPU-minutes."]}}